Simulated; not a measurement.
{"formula": "Co2MnS4", "space_group": "Fd-3m", "property": "infrared spectrum", "method": {"name": "r²SCAN, from the harmonic vibrations at Γ and the Born charges, with those charges from Berry phases, and with the electronic permittivity in HSE06", "program": "dft", "known_error": "In our tests of r²SCAN on 200 measured infrared and Raman lines of 41 crystals, half of the frequencies were within 1.6% and nine in ten within 7%, soft ones worst, but no intensity was compared with a measurement; none of those tests was on a magnet."}, "notes": ["In our tests HSE06's electronic permittivity was 5% below the measured one in MnO, and 7 to 25% below PBEsol+U's in four oxides.", "By symmetry, the optical modes are A1g + Eg + 3T2g, seen in Raman spectra alone; 4T1u, seen in infrared spectra alone; and 2A2u + 2Eu + T1g + 2T2u, seen in neither.", "Only a few kinds of bond are examined in naming a mode's motion, so it may also stretch others.", "The lines are at their harmonic, transverse frequencies. Stability away from Γ wasn't calculated. Intensities are areas, averaged over directions and for a mole of the formula as it's written. A relative one has the largest as 100, and is null where symmetry forbids the line. Only the main shares of the kinetic energy are given.", "The remaining notes are on the crystal's structure and ground state.", "r²SCAN can choose the wrong magnetic order, or give one to a crystal that really has none."], "caution": "The crystal's structure or ground state is in some doubt; see the notes after the results.", "structure": {"origin_choice": 2, "cell": {"a": 9.64}, "sites": [["Co", "16c", 0, 0, 0], ["Mn", "8b", 0.375, 0.375, 0.375], ["S", "32e", 0.2347, 0.2347, 0.2347]], "relaxed_in": "r²SCAN", "starting_structure": "a guess, made by putting other elements into another crystal's structure, and relaxing or resizing it with learned potentials"}, "values": {"infrared_active_lines": 4, "strongest_line_cm-1": 378, "its_intensity_km_per_mol": 177, "total_intensity_km_per_mol": 318, "highest_polar_longitudinal_frequency_cm-1": 382, "lines": [{"frequency_cm-1": 146, "symmetry": "T2g", "relative_intensity": null, "raman_active": true, "kinetic_energy": "Mn 80%, S 20%"}, {"frequency_cm-1": 155, "symmetry": "T2u", "relative_intensity": null, "raman_active": false, "kinetic_energy": "Co 56%, S 44%"}, {"frequency_cm-1": 162, "symmetry": "T1u", "relative_intensity": 26, "raman_active": false, "kinetic_energy": "Mn 53%, Co 24%, S 23%"}, {"frequency_cm-1": 252, "symmetry": "T1g", "relative_intensity": null, "raman_active": false, "kinetic_energy": "S 100%"}, {"frequency_cm-1": 258, "symmetry": "Eu", "relative_intensity": null, "raman_active": false, "kinetic_energy": "Co 77%, S 23%"}, {"frequency_cm-1": 270, "symmetry": "T1u", "relative_intensity": 26, "raman_active": false, "kinetic_energy": "Co 73%, Mn 20%"}, {"frequency_cm-1": 275, "symmetry": "Eg", "relative_intensity": null, "raman_active": true, "kinetic_energy": "S 100%"}, {"frequency_cm-1": 311, "symmetry": "A2u", "relative_intensity": null, "raman_active": false, "kinetic_energy": "Co 95%", "motion": "stretches Co–S"}, {"frequency_cm-1": 317, "symmetry": "T2g", "relative_intensity": null, "raman_active": true, "kinetic_energy": "S 92%"}, {"frequency_cm-1": 330, "symmetry": "Eu", "relative_intensity": null, "raman_active": false, "kinetic_energy": "S 77%, Co 23%", "motion": "stretches Co–S"}, {"frequency_cm-1": 332, "symmetry": "T2u", "relative_intensity": null, "raman_active": false, "kinetic_energy": "S 56%, Co 44%", "motion": "stretches Co–S"}, {"frequency_cm-1": 353, "symmetry": "T1u", "relative_intensity": 28, "raman_active": false, "kinetic_energy": "S 57%, Co 43%", "motion": "stretches Co–S"}, {"frequency_cm-1": 372, "symmetry": "A2u", "relative_intensity": null, "raman_active": false, "kinetic_energy": "S 95%", "motion": "stretches Mn–S"}, {"frequency_cm-1": 372, "symmetry": "T2g", "relative_intensity": null, "raman_active": true, "kinetic_energy": "S 88%", "motion": "stretches Mn–S"}, {"frequency_cm-1": 378, "symmetry": "T1u", "relative_intensity": 100, "raman_active": false, "kinetic_energy": "S 71%, Co 20%", "motion": "stretches Co–S and Mn–S"}, {"frequency_cm-1": 399, "symmetry": "A1g", "relative_intensity": null, "raman_active": true, "kinetic_energy": "S 100%", "motion": "stretches Mn–S and Co–S"}]}, "ground_state": {"method": "r²SCAN", "program": "dft", "energy_above_hull_meV_per_atom": 11, "magnetic_order": "antiferromagnetic"}, "notes_on_the_results": {"notes": ["The Born charges, as means over directions and each element's atoms, are 0.46 for Co, 1.59 for Mn and −0.63 for S. A line's dipole needn't follow from the mean Born charges, since their principal values run from 0.20 to 0.98 for Co. A flat surface's strongest phonon polariton, at which the permittivity is −1, lies at 382 cm⁻¹.", "The remaining notes are on the crystal's structure and ground state.", "Without a U, the gap in r²SCAN of a compound with moments on an open d shell can be several times too narrow."]}, "run_times": {"this_property": ["r²SCAN finite-difference Γ-point phonons with their ground state (14 atoms, 5×5×5 k-mesh, spin-polarised): 94 s on 16 vCPUs (AMD EPYC).", "r²SCAN single point with Berry-phase polarisation (14 atoms, 6×6×6 k-mesh, spin-polarised): 22 s on 4 vCPUs (AMD EPYC).", "r²SCAN single point with Berry-phase polarisation, 4 runs (14 atoms, 6×6×6 k-mesh, spin-polarised): 21 to 32 s each on 16 vCPUs (AMD EPYC), summing to 1.8 min.", "HSE06 single point (14 atoms, 4×4×4 k-mesh, spin-polarised): 41 s on 16 vCPUs (AMD EPYC).", "HSE06 DFPT permittivity and Born charges with their ground state (14 atoms, 4×4×4 k-mesh, further k-points of its own for the field's response, spin-polarised): 5.0 min on 32 vCPUs (AMD EPYC).", "Together these used 3.8 vCPU-hours."]}}